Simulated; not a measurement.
{"formula": "NbP2S8", "space_group": "P-4n2", "property": "large polarons", "method": {"name": "r²SCAN, by Fröhlich's model and Feynman's solution of it, from the band masses, the Born charges and the vibrations at Γ", "program": "dft", "known_error": "In our tests on six simple semiconductors and halides, the electrons' coupling lay within 20% of the value that follows from measurements in five (listed by Devreese, arXiv:cond-mat/0004497) and was half of it in CuCl (whose measured phonon we took from memory), and holes, edges of d or f bands and compounds of Pb, Bi or Po weren't tested."}, "notes": ["Masses are in electron masses, at the polar phonons' energy from each band edge, and α is the Fröhlich coupling. The model leaves out short-range forces, which can trap a carrier whatever its α.", "The remaining notes are on the crystal's structure and ground state.", "The gap in r²SCAN is typically 20 to 30% too narrow, by our tests."], "caution": "The crystal's structure or ground state is in some doubt; see the notes after the results.", "values": {"electron_frohlich_coupling": 1.42, "electron_polaron_binding_meV": 63, "electron_polaron_mass_m_e": 3.5, "hole_frohlich_coupling": 1.83, "hole_polaron_binding_meV": 83, "hole_polaron_mass_m_e": 6.5, "mean_longitudinal_polar_phonon_meV": 44}, "structure": {"cell": {"a": 12.155, "c": 7.579}, "sites": [["Nb", "4f", 0.0832, 0.4168, 0.25], ["P", "8i", 0.075, 0.1737, 0.0746], ["S", "8i", 0.0095, 0.7762, 0.2863], ["S", "8i", 0.0214, 0.8537, 0.8456], ["S", "8i", 0.0582, 0.5591, 0.4868], ["S", "8i", 0.1843, 0.2874, 0.0089]], "relaxed_in": "r²SCAN", "starting_structure": "a measured one from the Crystallography Open Database"}, "ground_state": {"method": "r²SCAN", "program": "dft", "energy_above_hull_meV_per_atom": 0, "magnetic_order": "none"}, "notes_on_the_results": {"notes": ["ε∞ is 4.87 and ε₀ is 6.29, and 1/ε∞ − 1/ε₀, as a mean over directions, is 0.0450. The longitudinal polar modes that screen most lie between 26 and 72 meV.", "Electrons, at A: the conductivity mass is 2.6, and α uses ⟨√m⟩² = 3.1. Summed over the polar modes, α is 1.42, and with a mean phonon of 44 meV the length √(ħ/2mω) is 5.3 Å. The polaron is bound by 63.3 meV, and its mass is 3.5. With the band's anisotropy, the coupling adds to the polaron's mass, to first order, as α = 1.57 would in a round band. So heavy a carrier, with so short a length, may really be a small polaron, which this model doesn't describe.", "Holes, at Z: the conductivity mass is 4.0, and α uses ⟨√m⟩² = 4.9, over 2 bands. Summed over the polar modes, α is 1.83, and with a mean phonon of 44 meV the length √(ħ/2mω) is 4.2 Å. The polaron is bound by 82.5 meV, and its mass is 6.5. With the band's anisotropy, the coupling adds to the polaron's mass, to first order, as α = 2.60 would in a round band. The bands' mixing, which is left out, would make the polaron heavier. By direction and band, the masses run from about 0.83 to 17 or more, so one mass stands for them only roughly. So heavy a carrier, with so short a length, may really be a small polaron, which this model doesn't describe. At A the valence bands are within 0.04 eV of this edge, which a parabola with that conductivity mass wouldn't be, so the holes' values are rough.", "Each band within 0.12 eV of an edge is calculated out to 0.4 Å⁻¹ from it, and interpolated smoothly between the calculated directions. The conductivity mass is from the carriers' mean squared speed in those bands, by Boltzmann's weights. Their kT is set to two fifths of the phonons' energy, so that a parabolic band's current would be carried at that energy.", "For the coupling and the range of masses, a band is taken as a parabola in each direction, which understates α and the polaron's mass where it flattens further out. Where it doesn't reach the phonons' energy, the parabola is fitted where it comes nearest to that, and is rough. In the coupling, a split-off band counts by its Boltzmann factor at 300 K, or is left out if it's over 0.04 eV away and flat in some direction. A polaron's mass is the conductivity mass times the factor that Feynman's whole solution gives for the ellipsoid that best fits its band.", "The remaining notes are on the crystal's structure and ground state.", "Its volume ends 7% larger than in the measured structure from which it began, which is beyond the usual error."]}, "run_times": {"this_property": ["r²SCAN DFPT Γ-point phonons, permittivity and Born charges with their ground state (44 atoms, 16 k-points, further k-points of its own for the field's response): 2.7 min on 16 vCPUs (AMD EPYC).", "r²SCAN single point with band energies, 2 runs (44 atoms, 8 k-points, bands at 49 k-points): 52 to 69 s each on 16 vCPUs (AMD EPYC).", "Together these used 75 vCPU-minutes."]}}